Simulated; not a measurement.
{"formula": "Ag2CuF4", "space_group": "Cmmm", "property": "orbital make-up of the electronic states", "method": {"name": "r²SCAN+U (U = 3 eV on Cu), with Löwdin's projections of the states", "program": "our DFT code", "known_error": "In our tests on eleven compounds of Cr to Ni, VASP's U, which acts on other orbitals than our DFT code's, gave the d states 1 to 9 points more of the valence edge, in one made the lowest empty state another band's, and moved the d states' centre up by up to 0.4 eV and the anion's p down by up to 0.6 in the five where those were compared, while another choice of orbitals often changes a share by 10 to 60% of itself."}, "notes": ["Our DFT code projects the states on free atoms' orbitals, made orthogonal by Löwdin's method, and our own script averages over energy, so counts and shares are approximate.", "A shell's centre is the mean energy of the middle 80% of its filled states, over all its element's atoms, and its marks are the means around their 10% and 90% points. Its count includes its share of the bonds, so a formally empty shell has one too.", "What a shell has below the lowest energy that is counted, as in the 2s bands of N, O and F, is left out, so its count can be short.", "Energies are from the valence-band top, and states are counted down to −12 eV. A shell may have gaps between its marks, so its centre is a mean and needn't be a level. Weight in a distant band can pull a mark far out, and the centre too.", "The U lowers the filled states of the shell that it acts on and raises the empty ones, so these figures depend on its size.", "The shares of the highest filled and the lowest empty state are means over any states that are degenerate with them. Those within 0.3 eV can differ, since a flatter band nearby can outweigh that state.", "The rest of the states lies in shells that aren't named, such as most elements' outer s, or in no orbital, as between the atoms. Most metals' empty p shells aren't projected on, so their neighbours' counts and shares take in part of that weight.", "The remaining notes are on the crystal's structure and ground state.", "In our tests on five chlorides and bromides, the gap in r²SCAN with a U was up to 1.5 eV too narrow. We have tested no fluoride, whose gap may be several eV too narrow.", "r²SCAN+U can choose the wrong magnetic order, or give one to a crystal that really has none.", "Where Cu is beyond divalent, the gap and the moments can be false: r²SCAN with a U gave both to LaCuO₃, whose films are paramagnetic metals (Wang et al., arXiv:2504.07369, 2025)."], "caution": "The crystal's structure or ground state is in some doubt; see the notes after the results.", "structure": {"cell": {"a": 6.473, "b": 9.504, "c": 3.007}, "sites": [["Ag", "4i", 0, 0.1578, 0], ["Cu", "2c", 0.5, 0, 0.5], ["F", "4f", 0.25, 0.25, 0.5], ["F", "4g", 0.313, 0, 0]], "relaxed_in": "r²SCAN+U (U = 3 eV on Cu)", "starting_structure": "a calculated one from the Alexandria database"}, "values": {"filled_shells": {"Ag 4d": {"electrons_per_atom": 9.9, "centre_eV": -1.84, "lower_mark_eV": -3.9, "upper_mark_eV": -0.9}, "Cu 3d": {"electrons_per_atom": 9.1, "centre_eV": -5.25, "lower_mark_eV": -7.7, "upper_mark_eV": -3.7}, "F 2p": {"electrons_per_atom": 5.7, "centre_eV": -4.71, "lower_mark_eV": -7.1, "upper_mark_eV": -2.1}}, "shares_within_0.3_eV_of_the_valence_band_top_percent": {"Ag 4d": 62, "F 2p": 37, "the rest": 1}, "shares_within_0.3_eV_of_the_conduction_band_bottom_percent": {"Cu 3d": 74, "F 2p": 19, "Ag 4d": 5, "the rest": 3}, "shares_of_the_highest_filled_state_percent": {"Ag 4d": 60, "F 2p": 39}, "shares_of_the_lowest_empty_state_percent": {"Cu 3d": 77, "F 2p": 15, "Ag 4d": 4, "the rest": 4}, "other_spins_edge_below_the_valence_band_top_eV": 0.02, "other_spins_edge_above_the_conduction_band_bottom_eV": 0.41, "top_and_bottom_have_opposite_spins": false}, "ground_state": {"method": "r²SCAN+U", "program": "our DFT code", "energy_above_hull_meV_per_atom": 119, "magnetic_order": "ferromagnetic", "kind_of_order_is_decided_in_this_method": false}, "notes_on_the_results": {"notes": ["The remaining notes are on the crystal's structure and ground state.", "The crystal lies 119 meV per atom above another structure of this formula, one from our own calculations in space group P2_1/c.", "The magnetic order is undecided, since the lowest states are too close to rank with confidence.", "The electrons with a U may settle in several states, and this is the lowest that a search found in this cell."]}, "run_times": {"this_property": ["Our DFT code, r²SCAN+U single point with density of states (7 atoms, 588 k-points, 2,178-point k-mesh for the density of states, spin-polarised): 33 s on 16 vCPUs (Intel Xeon)."]}}